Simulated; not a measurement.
{"formula": "Cr(SO4)2", "space_group": "P1", "property": "refractive index and optical absorption", "method": {"name": "r²SCAN+U by independent particles, moved to HSE06's gap, without excitons, local fields, phonons or spin–orbit coupling", "program": "dft", "known_error": "We have no test on magnets, and in our tests on 54 other crystals with direct gaps over 1.2 eV, it missed the refractive index measured below the gap by 3% on average."}, "notes": ["HSE06 can hold up moments and open a false gap in a compound that is really a metal, as many with one d electron or a mixed valence are.", "The onsets share the error of HSE06's gap. In our tests on 44 magnetic insulators of 3d metals, HSE06 missed the measured gap, mostly an edge of absorption, by 0.7 eV on average, and was usually too wide.", "Coordinates of k are in the reciprocal axes of the conventional cell.", "The remaining notes are on the crystal's structure and ground state.", "In our tests on oxides, the gap in r²SCAN with a U missed measured ones by 0.5 eV on average, and was about as often too wide as too narrow.", "r²SCAN+U can choose the wrong magnetic order, or give one to a crystal that really has none.", "With a U, an order of the d orbitals can distort a crystal far more than it really does."], "caution": "Some of these results are doubtful; see the notes after them.", "values": {"refractive_index_at_long_wavelengths": 3.04, "electronic_permittivity": 9.24, "refractive_index_at_589_nm": 1.3, "refractive_index_at_589_nm_by_polarisation": {"at 32° from c": 1.05, "at 25° from a": 1.31, "at 33° from b": 1.53}, "birefringence_at_long_wavelengths": 0.432, "birefringence_at_589_nm": 0.475, "abbe_number": null, "onset_of_direct_absorption_at_1_per_μm_eV": 0.63, "onset_above_band_gap_eV": 0.08, "onset_of_direct_absorption_at_10_per_μm_eV": 0.7, "direct_absorption_at_589_nm_per_μm": 5.2, "efficiency_of_an_ideal_solar_cell_0.5_μm_thick_by_direct_absorption_percent": 15.9}, "structure": {"cell": {"a": 8.047, "b": 8.139, "c": 8.737, "alpha": 91.03, "beta": 116.88, "gamma": 119.6}, "sites": [["Cr", "1a", 0, 0, 0], ["Cr", "1a", 0.01, 0.5042, 0.5197], ["Cr", "1a", 0.4212, 0.6998, 0.1294], ["S", "1a", 0.1999, 0.316, 0.8196], ["S", "1a", 0.2258, 0.4033, 0.3225], ["S", "1a", 0.4956, 0.8779, 0.8278], ["S", "1a", 0.4989, 0.0959, 0.3106], ["S", "1a", 0.9229, 0.811, 0.3213], ["S", "1a", 0.9315, 0.6092, 0.8175], ["O", "1a", 0.027, 0.3391, 0.6757], ["O", "1a", 0.0638, 0.986, 0.4722], ["O", "1a", 0.0709, 0.2343, 0.1529], ["O", "1a", 0.077, 0.1112, 0.8253], ["O", "1a", 0.0776, 0.3789, 0.3912], ["O", "1a", 0.1637, 0.7019, 0.9792], ["O", "1a", 0.2755, 0.4397, 1], ["O", "1a", 0.2887, 0.5919, 0.2707], ["O", "1a", 0.3114, 0.0738, 0.1416], ["O", "1a", 0.3254, 0.7108, 0.6526], ["O", "1a", 0.3876, 0.374, 0.8034], ["O", "1a", 0.4196, 0.4097, 0.451], ["O", "1a", 0.4338, 0.0096, 0.8463], ["O", "1a", 0.4518, 0.0471, 0.4481], ["O", "1a", 0.5222, 0.7764, 0.973], ["O", "1a", 0.5636, 0.9669, 0.2595], ["O", "1a", 0.6818, 0.7102, 0.2812], ["O", "1a", 0.6936, 0.3038, 0.3624], ["O", "1a", 0.7128, 0.9704, 0.8389], ["O", "1a", 0.7799, 0.408, 0.7947], ["O", "1a", 0.8634, 0.7428, 0.8358], ["O", "1a", 0.9203, 0.8439, 0.1555], ["O", "1a", 0.9639, 0.6362, 0.6574], ["O", "1a", 0.9696, 0.6557, 0.3502]], "relaxed_in": "r²SCAN+U (U = 1 eV on Cr)", "starting_structure": "a calculated one from the Materials Project"}, "ground_state": {"method": "r²SCAN+U", "program": "dft", "energy_above_hull_meV_per_atom": 79, "magnetic_order": "ferromagnetic"}, "notes_on_the_results": {"notes": ["Every transition is moved up by 0.44 eV, which makes the least direct gap 0.59 eV, as in HSE06. The band gap in HSE06 is 0.55 eV, and without phonons nothing is absorbed between the two.", "The transition across r²SCAN+U's least direct gap, at the zone-boundary point k = (0, 0, 0.5), is forbidden or nearly so: its Kane energy 2|p|²/m is under 0.01 eV. No transition at that point up to 3.0 eV higher has a mean Kane energy of 1 eV.", "The polarisations' onsets lie close together: their spread, from where one reaches 1 per μm to where all do, is 0.03 eV.", "Up to 8 eV, the mean ε₂, smoothed by 0.1 eV, has peaks of 15 at 0.8 eV, 2.0 at 4.1 eV and 2.2 at 5.9 eV.", "Light of 589 nm lies above the direct gap, so the index there is the real part of a complex one, which we haven't tested and which can change fast with the wavelength. The mean index rises by 0.5645 from 656 to 486 nm, for an Abbe number of 0.5, which doesn't count, since the crystal absorbs at or near those wavelengths.", "Sunlight (AM1.5G) offers 65.0 mA/cm² above the band gap of 0.55 eV, of which a film 500 nm thick on a mirror, with no reflection at its front, absorbs 61.2. With only the radiative loss of a perfect absorber with that gap, a film's efficiency would be 15.9%. That is as uncertain as the absorption near the edge.", "The shift exceeds the gap that it corrects, so the strength of the absorption near the edge is uncertain. Where that absorption is strong, the index is uncertain too, even at long wavelengths. In a magnet one shift for all transitions is crude, and those within an ion's own shell, which colour many such crystals, are missing.", "The remaining notes are on the crystal's structure and ground state.", "The crystal's relaxation began in space group R3 with 33 atoms in the primitive cell, and didn't keep that symmetry."]}, "run_times": {"this_property": ["HSE06 single point with band energies, 3 runs (33 atoms, 3×3×3 k-mesh, spin-polarised): from 3.4 min (bands at 7 k-points) to 3.6 min (bands at 9 k-points) on 16 vCPUs (AMD EPYC), summing to 11 min.", "PBEsol+U single point, 8 runs (33 atoms, 8 k-points, spin-polarised): 20 to 29 s each on 4 vCPUs (AMD EPYC), summing to 3.3 min.", "PBEsol+U search for the lowest filling of the orbitals (33 atoms, 8 k-points, spin-polarised, light settings): 4.7 min on 4 vCPUs (AMD EPYC).", "r²SCAN+U single point with independent-particle optics (33 atoms, 120 k-points, 60-point k-mesh for the optics, 222 bands, k·p interpolation between the k-points, spin-polarised): 3.9 min on 16 vCPUs (AMD EPYC).", "r²SCAN+U single point with independent-particle optics (33 atoms, 120 k-points, 1 k-point for the optics, 53 empty bands, spin-polarised): 4.6 min on 16 vCPUs (AMD EPYC).", "Together these used 5.6 vCPU-hours."]}}